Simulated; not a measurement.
{"series": "The cleavage of hcp crystals on (1 0 -1 0)", "what_changes": "the crystal", "about": "These values are gathered from the members' own records, and the series may have further members that aren't given here. A pair of members is compared in the methods that have both. The methods disagree on it if two put it in opposite orders, each by more than any stated margin, and it's otherwise too close to tell if one is within that margin. Signs are counted likewise. A percentage is null where the mean size is within the margin. Agreement between methods doesn't show that they're right.", "quantities": [{"quantity": "the lowest relaxed work of separation, in J/m²", "methods_and_checks": [{"for": ["Be", "Mg", "Sc", "Ti", "Zn", "Y", "Zr", "Ru", "Cd", "Hf", "Re", "Os"], "about": "The work of separation is the energy to part the crystal at a cut, per unit area, and so is the sum of the two new faces' energies. The rigid one moves the two sides apart with no atom relaxed, and the traction is its slope with the opening. r²SCAN relaxed a member in VASP 6.6.1 (a patched build), and any other functional is a single point on its structures, strained to its own lattice but for HSE06 and r²SCAN+rVV10. The main method missed its check against published measurements, most of them taken from abstracts or at second hand: Griffith's toughness was off by 64% (1.3 MPa√m) at the median of 12 measured planes of metallic crystals, and too low in 9, as plastic flow adds to the real one, and the order was right in 60% of the pairs whose measurements differ by over 30%. The plane of lowest toughness was one that is seen to cleave most readily in 36 of 47 crystals."}, {"for": ["Co"], "about": "The work of separation is the energy to part the crystal at a cut, per unit area, and so is the sum of the two new faces' energies. The rigid one moves the two sides apart with no atom relaxed, and the traction is its slope with the opening. PBEsol relaxed a member in VASP 6.6.1 (a patched build), and any other functional is a single point on its structures, strained to its own lattice but for HSE06 and r²SCAN+rVV10. The main method missed its check against published measurements, most of them taken from abstracts or at second hand: Griffith's toughness was off by 64% (1.3 MPa√m) at the median of 12 measured planes of metallic crystals, and too low in 9, as plastic flow adds to the real one, and the order was right in 60% of the pairs whose measurements differ by over 30%. The plane of lowest toughness was one that is seen to cleave most readily in 36 of 47 crystals."}], "members": [{"member": "Be", "r2SCAN": 3.92, "PBEsol": 4.19, "RPBE": 3.53, "r2SCAN+rVV10": 4.29}, {"member": "Mg", "r2SCAN": 1.419, "PBEsol": 1.418, "RPBE": 1.162, "r2SCAN+rVV10": 1.586}, {"member": "Sc", "note": "r²SCAN gives the unstrained Sc moments of up to 0.26 μB, which lower it by 31 meV an atom. It isn't a ferromagnet, so that was taken as the functional's error, and its own atoms were given no moments.", "r2SCAN": 2.58, "PBEsol": 2.64, "RPBE": 2.22, "r2SCAN+rVV10": 2.82}, {"member": "Ti", "note": "From either of two starts, a single point for PBEsol's value kept under half the moments of the state that it repeats, so it may be another magnetic state's. From either of two starts, a single point for RPBE's value kept under half the moments of the state that it repeats, so it may be another magnetic state's. In r²SCAN this structure is unstable, or nearly so, even with no load: its lowest phonon is 0.85i THz at q = (0.667, -0.333, 0.5), and its stiffness's least eigenvalue 52 GPa. So the values are those of a crystal that may distort only as far as its cell and symmetry allow. r²SCAN gave the host's atoms at the faces moments of up to 0.93 μB, though the crystal isn't a magnet. It tends to overstate metals' magnetism. Real hcp Ti is stable, but its calculated phonon at H is slightly imaginary. ", "r2SCAN": 4.25, "PBEsol": 4.45, "RPBE": 3.76, "r2SCAN+rVV10": 4.65}, {"member": "Co", "PBEsol": 5.41, "r2SCAN": 4.72, "RPBE": 4.05, "r2SCAN+rVV10": 5.42}, {"member": "Zn", "note": "The clean slab's relaxation reaches its held middle, whose bonds changed by up to 6.2% and whose forces reach 0.4 eV/Å. So a thicker slab may give a lower work.", "r2SCAN": 1.722, "PBEsol": 1.75, "RPBE": 1.164, "r2SCAN+rVV10": 2.18}, {"member": "Y", "note": "r²SCAN gives the unstrained Y moments of up to 0.39 μB, which lower it by 30 meV an atom. It isn't a ferromagnet, so that was taken as the functional's error, and its own atoms were given no moments.", "r2SCAN": 2.08, "PBEsol": 2.15, "RPBE": 1.791, "r2SCAN+rVV10": 2.3}, {"member": "Zr", "note": "From either of two starts, a single point for PBEsol's value kept under half the moments of the state that it repeats, so it may be another magnetic state's. r²SCAN gave the host's atoms at the faces moments of up to 0.21 μB, though the crystal isn't a magnet. It tends to overstate metals' magnetism.", "r2SCAN": 3.57, "PBEsol": 3.66, "RPBE": 3.12, "r2SCAN+rVV10": 3.94}, {"member": "Ru", "note": "From either of two starts, a single point for PBEsol's value kept under half the moments of the state that it repeats, so it may be another magnetic state's. From either of two starts, a single point for RPBE's value kept under half the moments of the state that it repeats, so it may be another magnetic state's. r²SCAN gave the host's atoms at the faces moments of up to 0.5 μB, though the crystal isn't a magnet. It tends to overstate metals' magnetism.", "r2SCAN": 6.32, "PBEsol": 6.79, "RPBE": 5.43, "r2SCAN+rVV10": 7.14}, {"member": "Cd", "note": "The narrow slab's relaxation reaches its held middle, whose bonds changed by up to 6.1% and whose forces reach 0.4 eV/Å. So a thicker slab may give a lower work. The wider slab's relaxation reaches its held middle, whose bonds changed by up to 9.1% and whose forces reach 0.3 eV/Å. So a thicker slab may give a lower work.", "r2SCAN": 1.147, "PBEsol": 1.193, "RPBE": 0.566, "r2SCAN+rVV10": 1.55}, {"member": "Hf", "note": "From either of two starts, a single point for PBEsol's value kept under half the moments of the state that it repeats, so it may be another magnetic state's. From either of two starts, a single point for RPBE's value kept under half the moments of the state that it repeats, so it may be another magnetic state's. r²SCAN gave the host's atoms at the faces moments of up to 0.26 μB, though the crystal isn't a magnet. It tends to overstate metals' magnetism.", "r2SCAN": 4.1, "PBEsol": 4.08, "RPBE": 3.51, "r2SCAN+rVV10": 4.52}, {"member": "Re", "note": "In r²SCAN this structure is unstable, or nearly so, even with no load: its lowest phonon is 0.86i THz at q = (0.667, -0.333, 0.5), and its stiffness's least eigenvalue 165 GPa. So the values are those of a crystal that may distort only as far as its cell and symmetry allow. The real crystal is stable. ", "r2SCAN": 6.25, "PBEsol": 6.55, "RPBE": 5.48, "r2SCAN+rVV10": 7.06}, {"member": "Os", "note": "From either of two starts, a single point for PBEsol's value kept under half the moments of the state that it repeats, so it may be another magnetic state's. From either of two starts, a single point for RPBE's value kept under half the moments of the state that it repeats, so it may be another magnetic state's. r²SCAN gave the host's atoms at the faces moments of up to 0.46 μB, though the crystal isn't a magnet. It tends to overstate metals' magnetism.", "r2SCAN": 7.34, "PBEsol": 7.73, "RPBE": 6.41, "r2SCAN+rVV10": 8.22}], "agreement": {"margin": 0.03, "all methods": {"on_each_member's_sign": {"agree": 13, "disagree": 0}, "on_each_pair's_order": {"agree": 75, "disagree": 2, "too_close_to_tell": 1}}, "PBEsol against r2SCAN": {"on_each_member's_sign": {"agree": 13, "disagree": 0}, "on_each_pair's_order": {"agree": 77, "disagree": 1}, "mean_difference": 0.199, "mean_absolute_difference_as_percent_of_the_mean_size": 5.3, "mean_absolute_difference_in_changes_between_members_as_percent_of_their_mean_size": 10.2}, "RPBE against r2SCAN": {"on_each_member's_sign": {"agree": 13, "disagree": 0}, "on_each_pair's_order": {"agree": 75, "disagree": 1, "too_close_to_tell": 2}, "mean_difference": -0.556, "mean_absolute_difference_as_percent_of_the_mean_size": 14.6, "mean_absolute_difference_in_changes_between_members_as_percent_of_their_mean_size": 10.8}, "r2SCAN+rVV10 against r2SCAN": {"on_each_member's_sign": {"agree": 13, "disagree": 0}, "on_each_pair's_order": {"agree": 78, "disagree": 0}, "mean_difference": 0.481, "mean_absolute_difference_as_percent_of_the_mean_size": 12.7, "mean_absolute_difference_in_changes_between_members_as_percent_of_their_mean_size": 11.7}}}, {"quantity": "the rigid work of separation, in J/m²", "methods_and_checks": [{"for": ["Be", "Mg", "Sc", "Ti", "Zn", "Y", "Zr", "Ru", "Cd", "Hf", "Re", "Os"], "about": "The work of separation is the energy to part the crystal at a cut, per unit area, and so is the sum of the two new faces' energies. The rigid one moves the two sides apart with no atom relaxed, and the traction is its slope with the opening. r²SCAN relaxed a member in VASP 6.6.1 (a patched build), and any other functional is a single point on its structures, strained to its own lattice but for HSE06 and r²SCAN+rVV10. The main method missed its check against published measurements, most of them taken from abstracts or at second hand: Griffith's toughness was off by 64% (1.3 MPa√m) at the median of 12 measured planes of metallic crystals, and too low in 9, as plastic flow adds to the real one, and the order was right in 60% of the pairs whose measurements differ by over 30%. The plane of lowest toughness was one that is seen to cleave most readily in 36 of 47 crystals."}, {"for": ["Co"], "about": "The work of separation is the energy to part the crystal at a cut, per unit area, and so is the sum of the two new faces' energies. The rigid one moves the two sides apart with no atom relaxed, and the traction is its slope with the opening. PBEsol relaxed a member in VASP 6.6.1 (a patched build), and any other functional is a single point on its structures, strained to its own lattice but for HSE06 and r²SCAN+rVV10. The main method missed its check against published measurements, most of them taken from abstracts or at second hand: Griffith's toughness was off by 64% (1.3 MPa√m) at the median of 12 measured planes of metallic crystals, and too low in 9, as plastic flow adds to the real one, and the order was right in 60% of the pairs whose measurements differ by over 30%. The plane of lowest toughness was one that is seen to cleave most readily in 36 of 47 crystals."}], "members": [{"member": "Be", "r2SCAN": 4.1, "PBEsol": 4.33, "RPBE": 3.69, "r2SCAN+rVV10": 4.46}, {"member": "Mg", "r2SCAN": 1.441, "PBEsol": 1.437, "RPBE": 1.182, "r2SCAN+rVV10": 1.606}, {"member": "Sc", "note": "r²SCAN gives the unstrained Sc moments of up to 0.26 μB, which lower it by 31 meV an atom. It isn't a ferromagnet, so that was taken as the functional's error, and its own atoms were given no moments.", "r2SCAN": 2.68, "PBEsol": 2.74, "RPBE": 2.31, "r2SCAN+rVV10": 2.93}, {"member": "Ti", "note": "From either of two starts, a single point for PBEsol's value kept under half the moments of the state that it repeats, so it may be another magnetic state's. From either of two starts, a single point for RPBE's value kept under half the moments of the state that it repeats, so it may be another magnetic state's. In r²SCAN this structure is unstable, or nearly so, even with no load: its lowest phonon is 0.85i THz at q = (0.667, -0.333, 0.5), and its stiffness's least eigenvalue 52 GPa. So the values are those of a crystal that may distort only as far as its cell and symmetry allow. r²SCAN gave the host's atoms at the faces moments of up to 0.93 μB, though the crystal isn't a magnet. It tends to overstate metals' magnetism. Real hcp Ti is stable, but its calculated phonon at H is slightly imaginary. ", "r2SCAN": 4.33, "PBEsol": 4.5, "RPBE": 3.81, "r2SCAN+rVV10": 4.75}, {"member": "Co", "PBEsol": 5.48, "r2SCAN": 4.8, "RPBE": 4.11, "r2SCAN+rVV10": 5.5}, {"member": "Zn", "note": "The clean slab's relaxation reaches its held middle, whose bonds changed by up to 6.2% and whose forces reach 0.4 eV/Å. So a thicker slab may give a lower work.", "r2SCAN": 2.03, "PBEsol": 2.06, "RPBE": 1.373, "r2SCAN+rVV10": 2.48}, {"member": "Y", "note": "r²SCAN gives the unstrained Y moments of up to 0.39 μB, which lower it by 30 meV an atom. It isn't a ferromagnet, so that was taken as the functional's error, and its own atoms were given no moments.", "r2SCAN": 2.15, "PBEsol": 2.22, "RPBE": 1.856, "r2SCAN+rVV10": 2.38}, {"member": "Zr", "note": "From either of two starts, a single point for PBEsol's value kept under half the moments of the state that it repeats, so it may be another magnetic state's. r²SCAN gave the host's atoms at the faces moments of up to 0.21 μB, though the crystal isn't a magnet. It tends to overstate metals' magnetism.", "r2SCAN": 3.62, "PBEsol": 3.71, "RPBE": 3.17, "r2SCAN+rVV10": 3.99}, {"member": "Ru", "note": "From either of two starts, a single point for PBEsol's value kept under half the moments of the state that it repeats, so it may be another magnetic state's. From either of two starts, a single point for RPBE's value kept under half the moments of the state that it repeats, so it may be another magnetic state's. r²SCAN gave the host's atoms at the faces moments of up to 0.5 μB, though the crystal isn't a magnet. It tends to overstate metals' magnetism.", "r2SCAN": 6.51, "PBEsol": 6.96, "RPBE": 5.59, "r2SCAN+rVV10": 7.34}, {"member": "Cd", "note": "The narrow slab's relaxation reaches its held middle, whose bonds changed by up to 6.1% and whose forces reach 0.4 eV/Å. So a thicker slab may give a lower work. The wider slab's relaxation reaches its held middle, whose bonds changed by up to 9.1% and whose forces reach 0.3 eV/Å. So a thicker slab may give a lower work.", "r2SCAN": 1.374, "PBEsol": 1.367, "RPBE": 0.702, "r2SCAN+rVV10": 1.757}, {"member": "Hf", "note": "From either of two starts, a single point for PBEsol's value kept under half the moments of the state that it repeats, so it may be another magnetic state's. From either of two starts, a single point for RPBE's value kept under half the moments of the state that it repeats, so it may be another magnetic state's. r²SCAN gave the host's atoms at the faces moments of up to 0.26 μB, though the crystal isn't a magnet. It tends to overstate metals' magnetism.", "r2SCAN": 4.15, "PBEsol": 4.15, "RPBE": 3.56, "r2SCAN+rVV10": 4.58}, {"member": "Re", "note": "In r²SCAN this structure is unstable, or nearly so, even with no load: its lowest phonon is 0.86i THz at q = (0.667, -0.333, 0.5), and its stiffness's least eigenvalue 165 GPa. So the values are those of a crystal that may distort only as far as its cell and symmetry allow. The real crystal is stable. ", "r2SCAN": 6.52, "PBEsol": 6.82, "RPBE": 5.73, "r2SCAN+rVV10": 7.34}, {"member": "Os", "note": "From either of two starts, a single point for PBEsol's value kept under half the moments of the state that it repeats, so it may be another magnetic state's. From either of two starts, a single point for RPBE's value kept under half the moments of the state that it repeats, so it may be another magnetic state's. r²SCAN gave the host's atoms at the faces moments of up to 0.46 μB, though the crystal isn't a magnet. It tends to overstate metals' magnetism.", "r2SCAN": 7.67, "PBEsol": 8.0, "RPBE": 6.67, "r2SCAN+rVV10": 8.56}], "agreement": {"margin": 0.03, "all methods": {"on_each_member's_sign": {"agree": 13, "disagree": 0}, "on_each_pair's_order": {"agree": 74, "disagree": 4}}, "PBEsol against r2SCAN": {"on_each_member's_sign": {"agree": 13, "disagree": 0}, "on_each_pair's_order": {"agree": 76, "disagree": 1, "too_close_to_tell": 1}, "mean_difference": 0.185, "mean_absolute_difference_as_percent_of_the_mean_size": 4.7, "mean_absolute_difference_in_changes_between_members_as_percent_of_their_mean_size": 9.6}, "RPBE against r2SCAN": {"on_each_member's_sign": {"agree": 13, "disagree": 0}, "on_each_pair's_order": {"agree": 76, "disagree": 1, "too_close_to_tell": 1}, "mean_difference": -0.586, "mean_absolute_difference_as_percent_of_the_mean_size": 14.8, "mean_absolute_difference_in_changes_between_members_as_percent_of_their_mean_size": 11.5}, "r2SCAN+rVV10 against r2SCAN": {"on_each_member's_sign": {"agree": 13, "disagree": 0}, "on_each_pair's_order": {"agree": 75, "disagree": 2, "too_close_to_tell": 1}, "mean_difference": 0.484, "mean_absolute_difference_as_percent_of_the_mean_size": 12.3, "mean_absolute_difference_in_changes_between_members_as_percent_of_their_mean_size": 11.7}}}, {"quantity": "the peak of the rigid traction, in GPa", "methods_and_checks": [{"for": ["Be", "Mg", "Sc", "Ti", "Zn", "Y", "Zr", "Ru", "Cd", "Hf", "Re", "Os"], "about": "The work of separation is the energy to part the crystal at a cut, per unit area, and so is the sum of the two new faces' energies. The rigid one moves the two sides apart with no atom relaxed, and the traction is its slope with the opening. r²SCAN relaxed a member in VASP 6.6.1 (a patched build), and any other functional is a single point on its structures, strained to its own lattice but for HSE06 and r²SCAN+rVV10. The main method missed its check against published measurements, most of them taken from abstracts or at second hand: Griffith's toughness was off by 64% (1.3 MPa√m) at the median of 12 measured planes of metallic crystals, and too low in 9, as plastic flow adds to the real one, and the order was right in 60% of the pairs whose measurements differ by over 30%. The plane of lowest toughness was one that is seen to cleave most readily in 36 of 47 crystals."}, {"for": ["Co"], "about": "The work of separation is the energy to part the crystal at a cut, per unit area, and so is the sum of the two new faces' energies. The rigid one moves the two sides apart with no atom relaxed, and the traction is its slope with the opening. PBEsol relaxed a member in VASP 6.6.1 (a patched build), and any other functional is a single point on its structures, strained to its own lattice but for HSE06 and r²SCAN+rVV10. The main method missed its check against published measurements, most of them taken from abstracts or at second hand: Griffith's toughness was off by 64% (1.3 MPa√m) at the median of 12 measured planes of metallic crystals, and too low in 9, as plastic flow adds to the real one, and the order was right in 60% of the pairs whose measurements differ by over 30%. The plane of lowest toughness was one that is seen to cleave most readily in 36 of 47 crystals."}], "members": [{"member": "Be", "r2SCAN": 34.7, "PBEsol": 34.0, "RPBE": 31.4, "r2SCAN+rVV10": 35.1}, {"member": "Mg", "r2SCAN": 8.22, "PBEsol": 7.44, "RPBE": 6.67, "r2SCAN+rVV10": 8.42}, {"member": "Sc", "note": "r²SCAN gives the unstrained Sc moments of up to 0.26 μB, which lower it by 31 meV an atom. It isn't a ferromagnet, so that was taken as the functional's error, and its own atoms were given no moments.", "r2SCAN": 12.1, "PBEsol": 12.1, "RPBE": 10.4, "r2SCAN+rVV10": 12.6}, {"member": "Ti", "note": "From either of two starts, a single point for PBEsol's value kept under half the moments of the state that it repeats, so it may be another magnetic state's. From either of two starts, a single point for RPBE's value kept under half the moments of the state that it repeats, so it may be another magnetic state's. In r²SCAN this structure is unstable, or nearly so, even with no load: its lowest phonon is 0.85i THz at q = (0.667, -0.333, 0.5), and its stiffness's least eigenvalue 52 GPa. So the values are those of a crystal that may distort only as far as its cell and symmetry allow. r²SCAN gave the host's atoms at the faces moments of up to 0.93 μB, though the crystal isn't a magnet. It tends to overstate metals' magnetism. Real hcp Ti is stable, but its calculated phonon at H is slightly imaginary. ", "r2SCAN": 22.3, "PBEsol": 22.3, "RPBE": 19.5, "r2SCAN+rVV10": 23.2}, {"member": "Co", "PBEsol": 37.5, "r2SCAN": 32.0, "RPBE": 29.0, "r2SCAN+rVV10": 34.1}, {"member": "Zn", "note": "The clean slab's relaxation reaches its held middle, whose bonds changed by up to 6.2% and whose forces reach 0.4 eV/Å. So a thicker slab may give a lower work.", "r2SCAN": 15.8, "PBEsol": 14.9, "RPBE": 11.0, "r2SCAN+rVV10": 17.0}, {"member": "Y", "note": "r²SCAN gives the unstrained Y moments of up to 0.39 μB, which lower it by 30 meV an atom. It isn't a ferromagnet, so that was taken as the functional's error, and its own atoms were given no moments.", "r2SCAN": 9.05, "PBEsol": 9.3, "RPBE": 7.9, "r2SCAN+rVV10": 9.48}, {"member": "Zr", "note": "From either of two starts, a single point for PBEsol's value kept under half the moments of the state that it repeats, so it may be another magnetic state's. r²SCAN gave the host's atoms at the faces moments of up to 0.21 μB, though the crystal isn't a magnet. It tends to overstate metals' magnetism.", "r2SCAN": 17.6, "PBEsol": 17.7, "RPBE": 15.4, "r2SCAN+rVV10": 18.5}, {"member": "Ru", "note": "From either of two starts, a single point for PBEsol's value kept under half the moments of the state that it repeats, so it may be another magnetic state's. From either of two starts, a single point for RPBE's value kept under half the moments of the state that it repeats, so it may be another magnetic state's. r²SCAN gave the host's atoms at the faces moments of up to 0.5 μB, though the crystal isn't a magnet. It tends to overstate metals' magnetism.", "r2SCAN": 44.2, "PBEsol": 47.1, "RPBE": 39.1, "r2SCAN+rVV10": 46.7}, {"member": "Cd", "note": "The narrow slab's relaxation reaches its held middle, whose bonds changed by up to 6.1% and whose forces reach 0.4 eV/Å. So a thicker slab may give a lower work. The wider slab's relaxation reaches its held middle, whose bonds changed by up to 9.1% and whose forces reach 0.3 eV/Å. So a thicker slab may give a lower work.", "r2SCAN": 9.52, "PBEsol": 9.16, "RPBE": 5.21, "r2SCAN+rVV10": 10.6}, {"member": "Hf", "note": "From either of two starts, a single point for PBEsol's value kept under half the moments of the state that it repeats, so it may be another magnetic state's. From either of two starts, a single point for RPBE's value kept under half the moments of the state that it repeats, so it may be another magnetic state's. r²SCAN gave the host's atoms at the faces moments of up to 0.26 μB, though the crystal isn't a magnet. It tends to overstate metals' magnetism.", "r2SCAN": 21.3, "PBEsol": 20.5, "RPBE": 18.1, "r2SCAN+rVV10": 22.4}, {"member": "Re", "note": "In r²SCAN this structure is unstable, or nearly so, even with no load: its lowest phonon is 0.86i THz at q = (0.667, -0.333, 0.5), and its stiffness's least eigenvalue 165 GPa. So the values are those of a crystal that may distort only as far as its cell and symmetry allow. The real crystal is stable. ", "r2SCAN": 42.0, "PBEsol": 44.0, "RPBE": 38.5, "r2SCAN+rVV10": 44.2}, {"member": "Os", "note": "From either of two starts, a single point for PBEsol's value kept under half the moments of the state that it repeats, so it may be another magnetic state's. From either of two starts, a single point for RPBE's value kept under half the moments of the state that it repeats, so it may be another magnetic state's. r²SCAN gave the host's atoms at the faces moments of up to 0.46 μB, though the crystal isn't a magnet. It tends to overstate metals' magnetism.", "r2SCAN": 55.5, "PBEsol": 57.4, "RPBE": 49.8, "r2SCAN+rVV10": 58.0}], "agreement": {"margin": 0.3, "all methods": {"on_each_member's_sign": {"agree": 13, "disagree": 0}, "on_each_pair's_order": {"agree": 75, "disagree": 3}}, "PBEsol against r2SCAN": {"on_each_member's_sign": {"agree": 13, "disagree": 0}, "on_each_pair's_order": {"agree": 76, "disagree": 1, "too_close_to_tell": 1}, "mean_difference": 0.701, "mean_absolute_difference_as_percent_of_the_mean_size": 5.0, "mean_absolute_difference_in_changes_between_members_as_percent_of_their_mean_size": 11.1}, "RPBE against r2SCAN": {"on_each_member's_sign": {"agree": 13, "disagree": 0}, "on_each_pair's_order": {"agree": 76, "disagree": 2}, "mean_difference": -3.25, "mean_absolute_difference_as_percent_of_the_mean_size": 13.0, "mean_absolute_difference_in_changes_between_members_as_percent_of_their_mean_size": 9.4}, "r2SCAN+rVV10 against r2SCAN": {"on_each_member's_sign": {"agree": 13, "disagree": 0}, "on_each_pair's_order": {"agree": 78, "disagree": 0}, "mean_difference": 1.23, "mean_absolute_difference_as_percent_of_the_mean_size": 4.9, "mean_absolute_difference_in_changes_between_members_as_percent_of_their_mean_size": 5.3}}}, {"quantity": "Griffith's toughness at its least, in MPa√m", "methods_and_checks": [{"for": ["Be", "Mg", "Sc", "Ti", "Zn", "Y", "Zr", "Ru", "Cd", "Hf", "Re", "Os"], "about": "The work of separation is the energy to part the crystal at a cut, per unit area, and so is the sum of the two new faces' energies. The rigid one moves the two sides apart with no atom relaxed, and the traction is its slope with the opening. r²SCAN relaxed a member in VASP 6.6.1 (a patched build), and any other functional is a single point on its structures, strained to its own lattice but for HSE06 and r²SCAN+rVV10. The main method missed its check against published measurements, most of them taken from abstracts or at second hand: Griffith's toughness was off by 64% (1.3 MPa√m) at the median of 12 measured planes of metallic crystals, and too low in 9, as plastic flow adds to the real one, and the order was right in 60% of the pairs whose measurements differ by over 30%. The plane of lowest toughness was one that is seen to cleave most readily in 36 of 47 crystals."}, {"for": ["Co"], "about": "The work of separation is the energy to part the crystal at a cut, per unit area, and so is the sum of the two new faces' energies. The rigid one moves the two sides apart with no atom relaxed, and the traction is its slope with the opening. PBEsol relaxed a member in VASP 6.6.1 (a patched build), and any other functional is a single point on its structures, strained to its own lattice but for HSE06 and r²SCAN+rVV10. The main method missed its check against published measurements, most of them taken from abstracts or at second hand: Griffith's toughness was off by 64% (1.3 MPa√m) at the median of 12 measured planes of metallic crystals, and too low in 9, as plastic flow adds to the real one, and the order was right in 60% of the pairs whose measurements differ by over 30%. The plane of lowest toughness was one that is seen to cleave most readily in 36 of 47 crystals."}], "members": [{"member": "Be", "r2SCAN": 1.12}, {"member": "Mg", "r2SCAN": 0.291}, {"member": "Sc", "note": "r²SCAN gives the unstrained Sc moments of up to 0.26 μB, which lower it by 31 meV an atom. It isn't a ferromagnet, so that was taken as the functional's error, and its own atoms were given no moments.", "r2SCAN": 0.447}, {"member": "Ti", "note": "From either of two starts, a single point for PBEsol's value kept under half the moments of the state that it repeats, so it may be another magnetic state's. From either of two starts, a single point for RPBE's value kept under half the moments of the state that it repeats, so it may be another magnetic state's. In r²SCAN this structure is unstable, or nearly so, even with no load: its lowest phonon is 0.85i THz at q = (0.667, -0.333, 0.5), and its stiffness's least eigenvalue 52 GPa. So the values are those of a crystal that may distort only as far as its cell and symmetry allow. r²SCAN gave the host's atoms at the faces moments of up to 0.93 μB, though the crystal isn't a magnet. It tends to overstate metals' magnetism. Real hcp Ti is stable, but its calculated phonon at H is slightly imaginary. ", "r2SCAN": 0.8}, {"member": "Co", "PBEsol": 1.34}, {"member": "Zn", "note": "The clean slab's relaxation reaches its held middle, whose bonds changed by up to 6.2% and whose forces reach 0.4 eV/Å. So a thicker slab may give a lower work.", "r2SCAN": 0.476}, {"member": "Y", "note": "r²SCAN gives the unstrained Y moments of up to 0.39 μB, which lower it by 30 meV an atom. It isn't a ferromagnet, so that was taken as the functional's error, and its own atoms were given no moments.", "r2SCAN": 0.372}, {"member": "Zr", "note": "From either of two starts, a single point for PBEsol's value kept under half the moments of the state that it repeats, so it may be another magnetic state's. r²SCAN gave the host's atoms at the faces moments of up to 0.21 μB, though the crystal isn't a magnet. It tends to overstate metals' magnetism.", "r2SCAN": 0.64}, {"member": "Ru", "note": "From either of two starts, a single point for PBEsol's value kept under half the moments of the state that it repeats, so it may be another magnetic state's. From either of two starts, a single point for RPBE's value kept under half the moments of the state that it repeats, so it may be another magnetic state's. r²SCAN gave the host's atoms at the faces moments of up to 0.5 μB, though the crystal isn't a magnet. It tends to overstate metals' magnetism.", "r2SCAN": 1.84}, {"member": "Cd", "note": "The narrow slab's relaxation reaches its held middle, whose bonds changed by up to 6.1% and whose forces reach 0.4 eV/Å. So a thicker slab may give a lower work. The wider slab's relaxation reaches its held middle, whose bonds changed by up to 9.1% and whose forces reach 0.3 eV/Å. So a thicker slab may give a lower work.", "r2SCAN": 0.288}, {"member": "Hf", "note": "From either of two starts, a single point for PBEsol's value kept under half the moments of the state that it repeats, so it may be another magnetic state's. From either of two starts, a single point for RPBE's value kept under half the moments of the state that it repeats, so it may be another magnetic state's. r²SCAN gave the host's atoms at the faces moments of up to 0.26 μB, though the crystal isn't a magnet. It tends to overstate metals' magnetism.", "r2SCAN": 0.84}, {"member": "Re", "note": "In r²SCAN this structure is unstable, or nearly so, even with no load: its lowest phonon is 0.86i THz at q = (0.667, -0.333, 0.5), and its stiffness's least eigenvalue 165 GPa. So the values are those of a crystal that may distort only as far as its cell and symmetry allow. The real crystal is stable. ", "r2SCAN": 1.77}, {"member": "Os", "note": "From either of two starts, a single point for PBEsol's value kept under half the moments of the state that it repeats, so it may be another magnetic state's. From either of two starts, a single point for RPBE's value kept under half the moments of the state that it repeats, so it may be another magnetic state's. r²SCAN gave the host's atoms at the faces moments of up to 0.46 μB, though the crystal isn't a magnet. It tends to overstate metals' magnetism.", "r2SCAN": 2.3}]}]}